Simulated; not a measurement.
{"formula": "La5Zn2Sn", "space_group": "I4/mcm", "property": "phonon spectrum", "method": {"name": "harmonic phonons by finite displacements in r²SCAN", "program": "The DFT code for the forces and phonopy 4.13 for the interpolation, with our own scripts for the force constants and sums", "known_error": "Our tests against measurement had no spectrum whose electrons changed their state."}, "notes": ["Wavevectors q are in the reciprocal axes of the conventional cell.", "The values leave out spin–orbit coupling.", "The remaining notes are on the crystal's structure and ground state.", "r²SCAN can give a metal moments that are too large, or that the real one lacks, and can choose the wrong order."], "caution": "Some of these results are doubtful; see the notes after them.", "values": {"has_imaginary_modes": null, "highest_frequency_cm-1": null, "mean_frequency_cm-1": null, "zero_point_energy_meV_per_atom": null, "vibrational_entropy_J_per_K_mol_atoms": null, "isochoric_heat_capacity_J_per_K_mol_atoms": null}, "structure": {"cell": {"a": 8.634, "c": 13.303}, "sites": [["La", "4c", 0, 0, 0], ["La", "16l", 0.1572, 0.6572, 0.3548], ["Zn", "8h", 0.1377, 0.6377, 0], ["Sn", "4a", 0, 0, 0.25]], "relaxed_in": "r²SCAN", "starting_structure": "a measured one from the Crystallography Open Database"}, "ground_state": {"method": "r²SCAN", "program": "dft", "energy_above_hull_meV_per_atom": 11, "magnetic_order": "ferromagnetic"}, "notes_on_the_results": {"notes": ["Those differ slightly, which adds to the error of any difference between the runs, and can by itself fail a check.", "The spectrum isn't settled, since shifts of the atoms by about 0.003 Å changed the energy or the moments by more than harmonic forces allow.", "So the following numbers, which the forces give all the same, don't count as values. They may be far off, and show neither that the crystal is stable nor that it would distort. They were found by frozen waves at 4 distinct wavevectors, interpolated by phonopy from a superlattice that is at least 17 Å across. The lowest mode is 11i cm⁻¹ at the zone-boundary point q = (0, 0, 1).", "At Γ the optical modes are at 24, 37, 42 (×2), 43 (×2), 48, 55, 57 (×2), 58 (×2), 68 (×3), 71, 73, 78, 81, 82 (×2), 82 (×3), 85, 96 (×2), 99, 101, 106 (×2), 111, 112 (×2), 113, 115, 117, 117 (×2), 125, 128 (×2), 132, 132 and 135 cm⁻¹. No mode elsewhere is higher.", "On the zone's boundary, where a wave doubles the cell, the lowest mode at each point is 11i cm⁻¹ at q = (0, 0, 1), 5 cm⁻¹ at q = (1/2, 1/2, 0) and 23 cm⁻¹ at q = (1/2, 0, 1/2).", "With every imaginary mode taken as a real one of the same size, the sums over the zone give a mean frequency of 80 cm⁻¹, a zero-point energy of 15.0 meV per atom, and at 298 K an entropy of 51.4 and a heat capacity of 24.6 J/(K·mol of atoms).", "The remaining notes are on the crystal's structure and ground state.", "Its cell's c ends 7% shorter than in the measured structure from which it began, which is beyond the usual error."]}, "run_times": {"this_property": ["r²SCAN single point, 11 runs (16 atoms, 6×6×6 k-mesh, spin-polarised): 56 s to 11 min each on 16 vCPUs, summing to 86 min.", "r²SCAN single point, 6 runs (32 atoms, 108 k-points, spin-polarised): 12 to 19 min each on 32 vCPUs (Intel Xeon), summing to 88 min.", "r²SCAN single point, 19 runs (32 atoms, 108 k-points, spin-polarised): 55 min to 1.9 h each on 16 vCPUs, summing to 26 h.", "phonopy, phonon spectrum and thermal properties from given force constants (16 atoms): 2 s on 4 vCPUs (Intel Xeon).", "Together these used 489 vCPU-hours."]}}